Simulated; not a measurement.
{"formula": "LuPt2Be", "space_group": "Cmcm", "property": "optical response and colour of a metal", "method": {"name": "r²SCAN", "program": "dft", "known_error": "In our tests on 21 metals, its reflectance near 633 nm missed the measured one by 4 percentage points in the median, but by 19 to 28 in copper, TiN and AuAl₂, and in an earlier test by 38 in VN."}, "notes": ["The spectrum is that of independent particles, without local fields or spin–orbit coupling. The free electrons' damping isn't calculated, but taken as 0.1 eV. The transitions between bands are smeared by 0.1 eV, and their lifetimes, which would smooth peaks and dips, are left out.", "A reflectance is a flat surface's at normal incidence, and the colour is that of its mirror reflection in daylight. They and ε are means over polarisations. The film is free-standing and has that mean ε, and the sunlight is AM1.5G. The sphere is far smaller than the wavelength, and a value for a range is a mean over photon energy.", "The lowest plasmon is taken as the first energy at which ε₁ rises through zero with an ε₂ under 2, or under 5 if that zero is sharp. The strongest peak of energy loss can lie far higher. Over 8 eV ε₁ often grazes zero, so the plasmon can be many eV wide, and another zero could have counted. Its energy hasn't been tested against measurement."], "structure": {"cell": {"a": 3.804, "b": 17.102, "c": 4.03}, "sites": [["Lu", "4c", 0, 0.1048, 0.25], ["Pt", "4c", 0, 0.4497, 0.25], ["Pt", "4c", 0, 0.7487, 0.25], ["Be", "4c", 0, 0.3203, 0.25]], "relaxed_in": "r²SCAN", "starting_structure": "a guess, made by putting other elements into another crystal's structure, and relaxing or resizing it with learned potentials"}, "values": {"unscreened_plasma_energy_of_free_electrons_eV": 4.25, "least_unscreened_plasma_energy_over_polarisations_eV": 3.9, "polarisation_of_plasmon_and_onset": "along c", "lowest_plasmon_eV": 13.9, "interband_onset_eV": null, "reflectance_percent": {"450 nm": 51, "550 nm": 51, "633 nm": 58, "650 nm": 58}, "permittivity_at_633_nm": {"ε1": -3.4, "ε2": 21}, "interband_ε2": {"0.5 eV": 52, "0.75 eV": 38, "1 eV": 32, "1.25 eV": 34, "1.5 eV": 24, "2 eV": 19, "3 eV": 15, "5 eV": 7.0}, "plasmonic_quality_−ε1/ε2_at_633_nm": 0.16, "colour_CIELAB": {"L*": 78, "a*": 3, "b*": 1, "C*": 4}, "sunlight_absorbed_by_an_opaque_piece_percent": 41, "daylight_through_a_10_nm_film_percent": 26, "width_of_hyperbolic_range_eV": 0.0, "absorption_of_a_small_sphere_in_water_um2_per_um3": {"400 to 700 nm": 16, "700 to 1350 nm": 5.0}, "mean_interband_ε2_from_800_to_2500_nm": 35}, "ground_state": {"method": "r²SCAN", "program": "dft", "energy_above_hull_meV_per_atom": 0, "magnetic_order": "none"}, "notes_on_the_results": {"notes": ["The free electrons' plasma energy is 4.25 eV (4.0 along a, 3.9 along b and 4.8 along c). The plasmon is given for light polarised along c, where the crystal conducts best. That polarisation's ε₁ first rises through zero at 1.02 eV, but with an ε₂ of 35 that is too damped to count as a plasmon. The lowest zero that is sharp, or has little loss, is the plasmon at 13.90 eV.", "For light polarised along c, the ε₂ of the transitions between bands is already over 1 at 0.3 eV, the lowest energy that is looked at, so no onset is given. A clear window, in which it stays under 1 just above the plasmon, is looked for only where the plasmon lies under 5 eV.", "At 633 nm, depending on the polarisation, it reflects 55% along a, 61% along b and 59% along c, a contrast of 6 points.", "The absorption of a small sphere of it in water has no strong, clear peak between 0.5 and 5 eV, but rises to 68 μm² per μm³ by 5 eV. The sphere's plasmon needs ε₁ near −3.5 and a small ε₂.", "From 1.02 eV to 1.95 eV, ε₁ is negative for one polarisation and positive for another, and that is the widest of several such stretches. But to count as hyperbolic it has to be larger in size than ε₂ in both, and no such range is 0.05 eV wide. Within that stretch it comes nearest at 1.68 eV, where ε is 5.2 + 20i along a, −11 + 23i along b and 1.0 + 26i along c."]}, "run_times": {"this_property": ["r²SCAN single point with independent-particle optics (8 atoms, 560 k-points, 280-point k-mesh for the optics, 134 bands, k·p interpolation between the k-points): 2.1 min on 4 vCPUs (Intel Xeon)."]}}